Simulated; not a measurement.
{"material": "MnSb on InAlAs₂(001)", "family": "semiconductors under one contact", "design": {"semiconductor": "InAlAs2", "face": "(001)", "contact": "MnSb"}, "method": "Our DFT code. The contact is strained by up to 7% to fit the semiconductor's face, in up to eight orientations. For each, the learned potential PET-MAD searches where the two crystals end and how their outer atoms lie. Cells are ranked by its interface energy plus its energy for straining 1 nm of the contact. The lowest four, of those within 0.4 J/m² of the lowest, are relaxed in r²SCAN with PAW at 480 eV. Each alternates semiconductor and contact, with no vacuum and two interfaces, which are searched separately. Unless the face is polar, its barrier is the mean of the two. The electrostatic potential in the semiconductor's middle places the bulk's HSE06 band edges against r²SCAN's Fermi level, and the result is the mean over the cells. A cell's k-mesh is shifted to leave out the zone's centre and its other high-symmetry points, so that r²SCAN's narrow gap holds the Fermi level back less. VASP supplied the edges' small steps from the k-mesh to the true extrema, and the valence edge's rise by spin–orbit coupling.", "check_against_measurements": {"summary": "The calculated electron barriers were compared with 84 published values, for cleanly laid metals and a few silicides on 16 semiconductors, and their difference between two semiconductors under one contact was 0.42 eV off (root mean square), or 0.38 eV without two partly finished cases. Diamond, SiC, GaN and ZnO were then set aside, as their barriers had been 0.6 to 1.2 eV off in separate checks of changing the contact, and on the other eleven it was 0.30 eV off, against 0.58 eV for predicting none, with barriers that were 0.16 eV too low on average, and nearly 0.4 eV on ZnS, ZnTe and CdTe. The difference between two contacts on one III–V crystal was worse than predicting none, and so was that between two nitrides or other such compounds on Si or Ge. On Ge, counting a later comparison, six of the seven contacts that were calculated under 0.35 eV measure 0.49 to 0.60. The ordered alloys, InAs, GaSb, AlSb, AlP, BP, BAs, BeTe, CdSe, the polar faces of CdS, compound contacts on any of these but Si and Ge, hole barriers, interface energies and the effect of changing the face are unchecked.", "properties": {"electron barrier": {"bar": "missed, with an error in a change of 0.42 eV, against a bar of 0.40 and 1.50 for predicting no change, once two partly finished cases are counted", "least_change_taken_as_resolved": "0.45 eV"}}, "failed": {"a barrier's change between two contacts on one III–V crystal": "an error in a change of 0.22 eV, against a bar of 0.40 and 0.17 for predicting no change", "a barrier's change between two nitrides or other such compounds on Si or Ge": "an error in a change of 0.36 eV, against a bar of 0.40 and 0.26 for predicting no change"}}, "no_result": "2 of its 2 cells gave no result, as their electrons didn't reach self-consistency, their distances or energies were impossible, or their runs were lost.", "run_times": ["structure search with the learned potential PET-MAD, 3 runs (123 to 182 atoms): 439 to 813 s each on 16 vCPUs (AMD EPYC, Intel Xeon)."]}